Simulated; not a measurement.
{"formula": "Pd5Cu6Au", "space_group": "Immm", "property": "orbital make-up of the electronic states", "method": {"name": "r²SCAN, with Löwdin's projections of the states", "program": "our DFT code", "known_error": "In our tests on 61 crystals, our DFT code and VASP agreed within 0.05 eV on a centre and 1 point on a share nine times in ten, but another choice of orbitals often changes a share by 10 to 60% of itself, and typically moves a centre by 0.1 eV, or by 0.3 for an early metal's d and 0.7 for a metal's p."}, "notes": ["Our DFT code projects the states on free atoms' orbitals, made orthogonal by Löwdin's method, and our own script averages over energy, so counts and shares are approximate.", "A shell's centre is the mean energy of the middle 80% of its filled states, over all its element's atoms, and its marks are the means around their 10% and 90% points. Its count includes its share of the bonds, so a formally empty shell has one too.", "Energies are from the Fermi level, and states are counted down to −12 eV. A shell may have gaps between its marks, so its centre is a mean and needn't be a level. Weight in a distant band can pull a mark far out, and the centre too.", "Densities of states are of both spins, and are converged to about 5%, except beside narrow peaks and in dips. Those at the Fermi level are averaged over about 0.1 eV, so beside a steep edge they take in its tail.", "These states are calculated without spin–orbit coupling, which would split Au 5d."], "caution": "Some of these results are doubtful; see the notes after them.", "structure": {"cell": {"a": 4.229, "b": 5.997, "c": 12.686}, "sites": [["Pd", "2a", 0, 0, 0], ["Pd", "4i", 0, 0, 0.3342], ["Pd", "4j", 0.5, 0, 0.1677], ["Cu", "4h", 0, 0.2563, 0.5], ["Cu", "8l", 0, 0.2469, 0.1681], ["Au", "2d", 0.5, 0, 0.5]], "relaxed_in": "r²SCAN", "starting_structure": "a calculated one from the Alexandria database"}, "values": {"filled_shells": {"Pd 4d": {"electrons_per_atom": 9.5, "centre_eV": -2.52, "lower_mark_eV": -4.5, "upper_mark_eV": -0.6}, "Cu 3d": {"electrons_per_atom": 9.8, "centre_eV": -2.05, "lower_mark_eV": -3.8, "upper_mark_eV": -0.9}, "Au 5d": {"electrons_per_atom": 9.7, "centre_eV": -4.64, "lower_mark_eV": -5.7, "upper_mark_eV": -1.7}}, "states_at_the_fermi_level_per_eV_per_atom": 0.26, "mean_states_per_eV_per_atom_in_ranges_from_the_fermi_level": {"−1.5 to 0 eV": 2.2, "−0.3 to 0 eV": 0.42, "0 to 0.3 eV": 0.22, "0 to 1.5 eV": 0.24}, "shares_at_the_fermi_level_percent": {"Pd 4d": 31, "Cu 3d": 29, "Au 5d": 1, "the rest": 40}, "states_at_the_fermi_level_per_eV_per_atom_of_its_element": {"Pd 4d": 0.19, "Cu 3d": 0.15, "Au 5d": 0.034}}, "ground_state": {"method": "r²SCAN", "program": "our DFT code", "energy_above_hull_meV_per_atom": 0, "magnetic_order": "none"}, "notes_on_the_results": {"notes": ["Within 1.5 eV of the Fermi level the density of states, per eV and atom and averaged over about 0.1 eV, is highest (4.47) at −1.40 eV. It stays above half of that from −1.93 to −1.07 eV, which reaches beyond those 1.5 eV. Within 1.5 eV of the Fermi level it is lowest (0.18) at +0.55 eV.", "The rest of the states lies in shells that aren't named, such as most elements' outer s, or in no orbital, as between the atoms. At the Fermi level it is so large that the named shells are a poor description. Most metals' empty p shells aren't projected on, so their neighbours' counts and shares take in part of that weight."]}, "run_times": {"this_property": ["Our DFT code, r²SCAN single point with density of states (12 atoms, 9×9×9 k-mesh, 16×16×16 k-mesh for the density of states): 2.8 min on 16 vCPUs (Intel Xeon)."]}}